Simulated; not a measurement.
{"formula": "MgMnV4O12", "space_group": "P1", "property": "magnetic ground state among collinear orders", "method": {"name": "r²SCAN+U (U = 1.7 eV on Mn and 1 eV on V)", "program": "dft", "known_error": "On oxides and halides with a U in our tests, it told rightly whether a magnet has a net moment or is an antiferromagnet in 158 of 184, missed measured ordered moments by 0.3 μB on average, and gave an order to 10 of 11 that really have none. Its competing phases and elements may have used any of our builds. Put on one zero, their energies agreed within 0.13 meV per atom in nine of ten, but about one magnetic run in fifty ended in another state."}, "notes": ["The moments are spins alone, and a site's is that within a sphere whose radius is about 0.4 of its atom's shortest bond.", "A label such as V1 counts that element's sites, in the structure's order.", "In our tests on oxides, the gap in r²SCAN with a U missed measured ones by 0.5 eV on average, and was about as often too wide as too narrow."], "caution": "Some of these results are doubtful; see the notes after them.", "values": {"magnetic_order": "ferromagnetic", "kind_of_order_is_decided_in_this_method": true, "net_moment_μB_per_formula_unit": 5.0, "magnetisation_T": 0.3, "site_moments_μB": {"Mn": 3.38, "V1": 0.08, "V3": 0.67, "V4": 0.09, "O7": -0.09}, "list_of_orders": [{"order": "parallel spins", "energy_meV_per_magnetic_atom": 0}, {"order": "spins opposed in none of the Mn–V3 pairs at 2.96 Å, none of the Mn–Mn pairs at 4.87 Å and all of the Mn–V3 pairs at 5.87 Å", "energy_meV_per_magnetic_atom": 1.0}, {"order": "spins opposed in none of the Mn–V3 pairs at 2.96 Å, all of the Mn–Mn pairs at 4.87 Å and none of the Mn–V3 pairs at 5.87 Å", "energy_meV_per_magnetic_atom": 2.9}, {"order": "spins opposed in all of the Mn–V3 pairs at 2.96 Å, none of the Mn–Mn pairs at 4.87 Å and none of the Mn–V3 pairs at 5.87 Å", "energy_meV_per_magnetic_atom": 11.4}]}, "structure": {"cell": {"a": 4.869, "b": 5.22, "c": 7.623, "alpha": 96.74, "beta": 90.81, "gamma": 90.28}, "sites": [["Mg", "1a", -0.0003, -0.0034, 0.0023], ["Mn", "1a", 0.5029, 0.4852, 0.006], ["V", "1a", 0.0104, 0.5467, 0.7052], ["V", "1a", 0.5072, 0.0501, 0.7047], ["V", "1a", 0.5083, 0.0893, 0.2531], ["V", "1a", 0.9986, 0.6003, 0.2539], ["O", "1a", 0.1561, 0.6228, 0.9245], ["O", "1a", 0.1734, 0.9024, 0.2372], ["O", "1a", 0.1873, 0.293, 0.6344], ["O", "1a", 0.2845, 0.4027, 0.2462], ["O", "1a", 0.3176, 0.7969, 0.6425], ["O", "1a", 0.3663, 0.1409, 0.9265], ["O", "1a", 0.6136, 0.0992, 0.4577], ["O", "1a", 0.69, 0.7854, 0.1264], ["O", "1a", 0.6995, 0.4233, 0.7604], ["O", "1a", 0.7836, 0.3056, 0.1315], ["O", "1a", 0.8102, 0.9237, 0.7653], ["O", "1a", 0.8914, 0.6095, 0.4561]], "relaxed_in": "r²SCAN+U (U = 1.7 eV on Mn and 1 eV on V)", "starting_structure": "a calculated one from the Materials Project"}, "ground_state": {"method": "r²SCAN+U", "program": "dft", "energy_above_hull_meV_per_atom": 77}, "notes_on_the_results": {"notes": ["By their coarse meshes of k-points, the list's energies can be several meV off.", "Learned potentials relaxed some other structures of this formula and put them higher, and DFT didn't calculate them, so one may still be lower.", "This is the lowest state found from 18 collinear starts. The list's distances and energies, per magnetic atom, are from rougher runs with fewer k-points, on the structure relaxed from parallel spins. With the full k-points, and relaxed only where that promised a gain, the best other state lies 1.0 meV per magnetic atom higher. The list leaves out further states, from +3.5 up. The atoms that count as magnetic here are all of the Mn and 1/4 of the V.", "The electrons with a U may settle in several states, and this is the lowest that a search found in this cell."]}}